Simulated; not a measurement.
{"formula": "YGaAl2", "space_group": "Cmcm", "property": "optical response and colour of a metal", "method": {"name": "r²SCAN", "program": "dft", "known_error": "In our tests on 21 metals, its reflectance near 633 nm missed the measured one by 4 percentage points in the median, but by 19 to 28 in copper, TiN and AuAl₂, and in an earlier test by 38 in VN."}, "notes": ["The spectrum is that of independent particles, without local fields or spin–orbit coupling. The free electrons' damping isn't calculated, but taken as 0.1 eV. The transitions between bands are smeared by 0.1 eV, and their lifetimes, which would smooth peaks and dips, are left out.", "A reflectance is a flat surface's at normal incidence, and the colour is that of its mirror reflection in daylight. They and ε are means over polarisations. The film is free-standing and has that mean ε, and the sunlight is AM1.5G. The sphere is far smaller than the wavelength, and a value for a range is a mean over photon energy. The dip is the lowest clear local minimum from 390 to 750 nm, and its place is only rough.", "The lowest plasmon is taken as the first energy at which ε₁ rises through zero with an ε₂ under 2, or under 5 if that zero is sharp. The strongest peak of energy loss can lie far higher. Over 8 eV ε₁ often grazes zero, so the plasmon can be many eV wide, and another zero could have counted. Its energy hasn't been tested against measurement."], "caution": "The crystal's structure or ground state is in some doubt; see the notes after the results.", "values": {"unscreened_plasma_energy_of_free_electrons_eV": 4.48, "least_unscreened_plasma_energy_over_polarisations_eV": 4.02, "polarisation_of_plasmon_and_onset": "along c", "lowest_plasmon_eV": 14.18, "interband_onset_eV": null, "reflectance_percent": {"450 nm": 58, "550 nm": 55, "633 nm": 55, "650 nm": 54}, "permittivity_at_633_nm": {"ε1": 3.8, "ε2": 25}, "dip_in_reflectance": {"wavelength_nm": 740, "reflectance_percent": 52}, "interband_ε2": {"0.5 eV": 44, "0.75 eV": 45, "1 eV": 32, "1.25 eV": 24, "1.5 eV": 20, "2 eV": 24, "3 eV": 19, "5 eV": 7.6}, "colour_CIELAB": {"L*": 79, "a*": 1, "b*": -2, "C*": 3}, "sunlight_absorbed_by_an_opaque_piece_percent": 41, "daylight_through_a_10_nm_film_percent": 19, "width_of_hyperbolic_range_eV": 0.0, "absorption_of_a_small_sphere_in_water_um2_per_um3": {"400 to 700 nm": 11, "700 to 1350 nm": 5.6}, "mean_interband_ε2_from_800_to_2500_nm": 32}, "structure": {"cell": {"a": 5.754, "b": 9.95, "c": 5.734}, "sites": [["Y", "4c", 0, 0.2503, 0.25], ["Ga", "4c", 0, 0.667, 0.25], ["Al", "8e", 0.2358, 0, 0]], "relaxed_in": "r²SCAN", "starting_structure": "a calculated one from the Alexandria database"}, "ground_state": {"method": "r²SCAN", "program": "dft", "energy_above_hull_meV_per_atom": 129, "magnetic_order": "none"}, "notes_on_the_results": {"notes": ["The free electrons' plasma energy is 4.48 eV (4.6 along a, 4.0 along b and 4.8 along c). The plasmon is given for light polarised along c, where the crystal conducts best. That polarisation's ε₁ first rises through zero at 1.60 eV, but with an ε₂ of 17 that is too damped to count as a plasmon. The lowest zero that is sharp, or has little loss, is the plasmon at 14.18 eV.", "For light polarised along c, the ε₂ of the transitions between bands is already over 1 at 0.3 eV, the lowest energy that is looked at, so no onset is given. A clear window, in which it stays under 1 just above the plasmon, is looked for only where the plasmon lies under 5 eV.", "At 633 nm, depending on the polarisation, it reflects 58% along a, 53% along b and 53% along c, a contrast of 5 points.", "The absorption of a small sphere of it in water has no strong, clear peak between 0.5 and 5 eV, but rises to 62 μm² per μm³ by 5 eV. The sphere's plasmon needs ε₁ near −3.5 and a small ε₂.", "From 1.97 eV to 2.73 eV, ε₁ is negative for one polarisation and positive for another, and that is the widest of several such stretches. But to count as hyperbolic it has to be larger in size than ε₂ in both, and no such range is 0.05 eV wide. Within that stretch it comes nearest at 2.59 eV, where ε is −2.7 + 22i along a, 2.8 + 24i along b and −1.6 + 24i along c.", "The remaining notes are on the crystal's structure and ground state.", "Another structure of this formula, one from Alexandria in space group P4/mmm, lies 67 meV per atom below the crystal."]}, "run_times": {"this_property": ["r²SCAN single point with independent-particle optics (8 atoms, 384 k-points, 96-point k-mesh for the optics, 90 bands, k·p interpolation between the k-points): 93 s on 4 vCPUs (Intel Xeon)."]}}